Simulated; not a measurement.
{"formula": "BaAg3Zn2", "space_group": "Cmcm", "property": "Bader charges", "method": {"name": "r²SCAN, with Bader's analysis of the density", "program": "our DFT code", "known_error": "In our tests on over 100 crystals, our DFT code's and VASP's mean charges of an element differed by 0.01 e in the median, and by about 0.3 e at most, in perchlorates, where our DFT code's match a calculation with all the electrons."}, "notes": ["Sites are numbered by element in the order of the structure's list, and are given only where an element's atoms differ by 0.05 e or more.", "A Bader charge is not an oxidation state: in a salt it's usually smaller, and in an alloy it also counts how the atoms share the space.", "Our own script averages the atoms' charges, and gives any maximum of the density on a bond between two like atoms of a non-metal or metalloid to those atoms.", "Electrons between the atoms, as in an electride, count as an atom's unless the density has a maximum there."], "structure": {"cell": {"a": 10.994, "b": 8.87, "c": 5.389}, "sites": [["Ba", "4c", 0, 0.1764, 0.25], ["Ag", "4c", 0, 0.5641, 0.25], ["Ag", "8g", 0.1946, 0.7707, 0.25], ["Zn", "8e", 0.2892, 0, 0]], "relaxed_in": "r²SCAN", "starting_structure": "a calculated one from the Open Quantum Materials Database"}, "values": {"mean_charges_e": {"Ba": 1.26, "Ag": -0.48, "Zn": 0.08}, "charges_of_unlike_sites_e": {"Ag1": -0.4, "Ag2": -0.51}, "mean_basin_volumes_Å3": {"Ba": 28.6, "Ag": 23.2, "Zn": 16.6}}, "ground_state": {"method": "r²SCAN", "program": "our DFT code", "energy_above_hull_meV_per_atom": 0, "magnetic_order": "none"}, "run_times": {"this_property": ["Our DFT code, r²SCAN single point with Bader charges (12 atoms, 336 k-points): 18 s on 16 vCPUs (AMD EPYC)."]}}